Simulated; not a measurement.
{"formula": "Hf(HPO4)2·H2O", "space_group": "P2_1/c", "property": "effective masses", "method": {"name": "r²SCAN+rVV10 without spin–orbit coupling or phonons, as the bare bands' conductivity masses, averaged over each edge's carriers at 300 K", "program": "The DFT code and BoltzTraP2 26.3.1"}, "notes": ["The layers lie in the ab plane.", "A carrier's mass is the harmonic mean over directions.", "The distance to the next band is the least at one k-point, among the states within 0.1 eV of the edge.", "Values are capped at 50 mₑ. A heavier mass is only rough, and the interpolation's noise can make it far too light.", "Coordinates of k are in the reciprocal axes of the conventional cell.", "The remaining notes are on the crystal's structure and ground state.", "The gap in r²SCAN+rVV10 is typically 20 to 30% too narrow, by our tests."], "caution": "Some of these results are doubtful; see the notes after them.", "structure": {"cell": {"a": 8.872, "b": 5.125, "c": 16.065, "beta": 111.76}, "sites": [["Hf", "4e", 0.2412, 0.2498, 0.4892], ["H", "4e", 0.16, 0.1012, 0.2437], ["H", "4e", 0.2073, 0.6189, 0.2508], ["H", "4e", 0.3251, 0.77, 0.3305], ["H", "4e", 0.4286, 0.7416, 0.7302], ["P", "4e", -0.0057, 0.7502, 0.3845], ["P", "4e", 0.4779, 0.757, 0.6074], ["O", "4e", 0.0476, 0.0296, 0.9112], ["O", "4e", 0.0933, 0.2416, 0.7207], ["O", "4e", 0.1243, 0.1554, 0.5737], ["O", "4e", 0.138, 0.5642, 0.9068], ["O", "4e", 0.2719, 0.722, 0.7658], ["O", "4e", 0.3336, 0.5785, 0.5622], ["O", "4e", 0.3704, 0.1668, 0.908], ["O", "4e", 0.437, 0.0377, 0.5737], ["O", "4e", 0.4769, 0.2459, 0.7893]], "relaxed_in": "r²SCAN+rVV10", "starting_structure": "a calculated one from the Materials Project"}, "values": {"electron_mass_mₑ": 8.9, "electron_masses_by_direction_mₑ": {"along a": 5.1, "along b": 7.1, "normal to the ab plane": "over 50"}, "electron_mass_within_layers_mₑ": 5.9, "electron_density_of_states_mass_mₑ": 11, "effective_density_of_conduction_states_at_300_K_per_cm3": 9.4e+20, "conduction_bottom_at": "zone-boundary point k = (0.5, 0.5, 0)", "distance_to_the_next_conduction_band_eV": 0.0, "hole_mass_mₑ": 9.6, "hole_masses_by_direction_mₑ": {"along b": 3.5, "at 6° from a": "over 50", "at 6° from the normal to the ab plane": "over 50"}, "hole_mass_within_layers_mₑ": 6.7, "hole_density_of_states_mass_mₑ": 9.3, "effective_density_of_valence_states_at_300_K_per_cm3": 7.1e+20, "valence_top_at": "Γ", "distance_to_the_next_valence_band_eV": 0.0}, "ground_state": {"method": "r²SCAN+rVV10", "program": "dft", "energy_above_hull_meV_per_atom": 0, "magnetic_order": "none"}, "notes_on_the_results": {"notes": ["Electrons, whose edge lies at the zone-boundary point k = (0.5, 0.5, 0): 5.10 mₑ along a, 7.10 along b and 1000 normal to the ab plane, with a harmonic mean of 8.88. Within the layers the mass runs from 5.10 mₑ along a to 7.10 along b, with a harmonic mean of 5.93. Their density-of-states mass, with all bands and valleys, is 11.2 mₑ. Two bands meet at the edge, to within 5 meV.", "Holes, whose edge lies at Γ: 3.54 mₑ along b, 57 at 6° from a and 92 at 6° from the normal to the ab plane, with a harmonic mean of 9.64. Within the layers the mass runs from 3.54 mₑ along b to 57 along a, with a harmonic mean of 6.66, or 6.61 with the heavier counted as 50. Their density-of-states mass, with all bands and valleys, is 9.28 mₑ. At the edge's own wavevector, the next band lies 0.01 eV lower. Among the states within 0.1 eV of the edge, that vertical distance falls to zero."], "on_the_method": {"known_error": "We have no test on bands as narrow as its electrons' and holes', whose masses depend strongly on the functional, and whose real carriers often hop as small polarons."}}, "run_times": {"this_property": ["r²SCAN+rVV10 single point with band energies, 6 runs (64 atoms, 18 k-points): from 13 s (bands at 2 k-points) to 3.6 min (bands at 320 k-points) on 16 vCPUs (AMD EPYC), summing to 9.4 min.", "BoltzTraP2, band interpolation and Boltzmann transport (64 atoms, 28 bands, 214 irreducible k-points): 5 s on 4 vCPUs (Intel Xeon).", "Together these used 2.5 vCPU-hours."]}}